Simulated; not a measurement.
{"formula": "Mn2HfF8", "space_group": "C2/m", "property": "altermagnetism and spin splitting", "method": {"name": "r²SCAN+U (U = 1.7 eV on Mn)", "program": "dft", "known_error": "Its classing of a given order agreed with a second analysis for all 137 antiferromagnets in our tests, so it is as sure as the calculated order and structure."}, "notes": ["The values leave out spin–orbit coupling.", "The remaining notes are on the crystal's structure and ground state.", "In our tests on five chlorides and bromides, the gap in r²SCAN with a U was up to 1.5 eV too narrow. We have tested no fluoride, whose gap may be several eV too narrow.", "r²SCAN+U can choose the wrong magnetic order, or give one to a crystal that really has none."], "structure": {"cell": {"a": 9.346, "b": 7.128, "c": 4.425, "beta": 102}, "sites": [["Mn", "4i", 0.3639, 0, 0.6828], ["Hf", "2a", 0, 0, 0], ["F", "4i", 0.1466, 0, 0.7327], ["F", "4i", 0.406, 0, 0.2218], ["F", "8j", 0.1205, 0.2043, 0.2432]], "relaxed_in": "r²SCAN+U (U = 1.7 eV on Mn)", "starting_structure": "a calculated one from the Alexandria database"}, "values": {"is_altermagnet": false, "largest_spin_moment_within_a_sphere_μB": 4.25}, "ground_state": {"method": "r²SCAN+U", "program": "dft", "energy_above_hull_meV_per_atom": 45, "magnetic_order": "antiferromagnetic"}, "notes_on_the_results": {"notes": ["In the calculated order, spins are parallel out to 3.29 Å, and opposed in all of the Mn–Mn pairs at 3.37 Å and in all at 4.29 Å. The real crystal's pattern can be another.", "It isn't an altermagnet, since a translation takes one spin's atoms to the other's, which makes the two spins' bands the same at every k-point. None of the orders that were searched is one."]}}